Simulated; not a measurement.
{"subject": "Diffusion of Ar along the Σ3 (111)[1-10] symmetric tilt boundary of Ta (bcc)", "series": ["Solutes and the host's own atoms diffusing along the Σ3 (111)[1-10] symmetric tilt boundary of Ta (bcc), in which the moving element changes", "Diffusion of Ar along grain boundaries of Ta (bcc), in which the boundary changes", "Diffusion of Ar along the Σ3 (111)[1-10] symmetric tilt boundary of metals, in which the host changes"], "method": "Plane-wave PAW r²SCAN, at a cutoff of 330 eV, with no spin–orbit coupling, zero-point energy, tunnelling or entropy. The periodic cell has 118 sites and one defect, 9.3 Å from its images. Its size is fixed, as are the atoms at its second boundary, 14.3 Å away. The perfect crystal's cell has 128 sites, and meshes that are about as dense. A learned potential proposed the defect's forms and the hops between them, some of several atoms at once, within about 4.5 Å of the boundary. An optimiser of ours then relaxed on r²SCAN's forces the forms that might be lowest, and the forms and saddles of the lowest routes, aiming at 0.03 eV/Å, on 6 k-points and with a Gaussian smearing of 0.25 eV. Those runs had no spin. Hops in which atoms pass from site to site in a ring round the cell were left out. Each relaxed hop was traced from end to end, in steps that move no atom by more than about 1 Å, so a short one may have no points but its ends and its top. No frequencies were calculated. Each energy is a single point on 30 k-points, with a search for lower electronic states, extrapolated from a smearing of 0.15 eV. There the program solves a few k-points and interpolates to the rest, and the search's trials take a coarser mesh. The other methods are such single points on r²SCAN's deciding structures, on 30 k-points, scaled to their own volume of Ta: PBEsol (330 eV, lengths × 0.9924) and RPBE (330 eV, lengths × 1.0104). Lengths, charges and moments are r²SCAN's. A route is a chain of hops that carries Ar on without end, at least partly along the named direction, and its migration barrier is its highest point over that defect's lowest form. A guest and its vacancy or extra atom travel together, within about half the cell's width, so routes on which they part are left out. Each activation energy counts from the lowest state in its own cell, so where the boundary binds the mover it can have a higher one than the crystal and still carry more. An activation energy adds the cost of forming that defect from the lowest state of Ar in the same cell, with the host's atoms taken from or given to the perfect crystal.", "known_errors": "In random cases without a gap, a second search, twice as hard and on another potential, changed the easiest direction's value by 0.03 eV on average (2% of the mean value), and by over 0.1 eV in 4 of 32, and the other direction's by 0.02 eV on average (1% of the mean value), and by over 0.1 eV in 3 of 32. In tests, mostly of metals' grain boundaries, a new search in a cell of about twice the area changed the easiest direction's value by 0.15 eV on average (8% of the mean value), and by over 0.1 eV in 7 of 12, and the other direction's by 0.13 eV on average (6% of the mean value), and by over 0.1 eV in 3 of 11. One ordered boundary or interface at 0 K isn't a real one, which is more disordered and has many routes.", "lab_check": "This sort missed its lab check, of activation energies in metals. Differences between guests in one metal were off by 0.41 eV, or 148% of their measured size. Differences between metals' self-diffusion were off by 0.50 eV, or 54% of their measured size. Most guests' measurements are of the triple product, which includes segregation, and were compared with the route's top over the guest in the perfect crystal. The median of three of our higher-energy boundaries stood for a polycrystal. Each was taken in its easiest direction, though a real polycrystal needs the harder ones too.", "clean_boundary": {"method": "r²SCAN", "crystal": "bcc", "sigma": 3, "disorientation_deg": 60.0, "energy_J_m2": 1.348, "excess_volume_A": 0.2, "work_of_separation_J_m2": 4.56, "roomiest_hole_radius_A": 2.12, "roomiest_hole_radius_in_the_bulk_A": 1.85, "repeat_in_coincidence_cells": 4, "found_by": "A search of 24,973 trials on interatomic potentials, ranked by the learned PET-MAD, varied the grains' slide, the boundary's number of atoms and its repeat, at the crystal's composition. r²SCAN relaxed the lowest candidates, and this is the lowest of those that ended soundly, or the simplest that ties with it."}, "in_the_perfect_crystal": [{"defect": "Ar on a site", "searched": {"PET-MAD": {"starts": 5, "forms": 1}, "r²SCAN": {"forms": 1}}, "forms": [{"form": "A", "Ar": {"neighbours_A": {"Ta": [2.64, 2.65, 2.65, 2.65, 2.75]}, "next_atom_beyond_those_A": 3.28, "Voronoi_volume_A3": 18.8, "from_the_nearest_Ta_site_A": 0.66, "Bader_charge_e": -0.36}, "over_the_lowest_form_eV": {"r²SCAN": 0.0}}], "lowest_form_over_the_lowest_state_of_Ar_here_eV": {"r²SCAN": 0.0, "PBEsol": 0.0, "RPBE": 0.0}}, {"defect": "Ar in place of Ta, with one Ta vacancy", "searched": {"PET-MAD": {"starts": 27, "forms": 9, "paths": 73}, "r²SCAN": {"forms": 3, "paths": 2, "further_tops_looked_at": 1}}, "forms": [{"form": "A", "Ar": {"neighbours_A": {"Ta": [2.84, 2.84, 2.85, 2.85, 2.86, 2.86]}, "next_atom_beyond_those_A": 3.55, "Voronoi_volume_A3": 22.9, "from_the_nearest_Ta_site_A": 1.41, "Bader_charge_e": -0.26}, "emptiest_Ta_site_before_it_was_emptied": {"neighbours_A": {"Ta": [2.86, 2.86, 2.86, 2.86, 2.86, 2.86, 2.86, 2.86, 3.3, 3.3, 3.3, 3.3, 3.3, 3.3]}, "next_atom_beyond_those_A": 4.67, "Voronoi_volume_A3": 18.0}, "nearest_atom_to_that_site_now_A": 1.46, "Ar_to_that_A": 1.46, "over_the_lowest_form_eV": {"r²SCAN": 0.0}}, {"form": "B", "Ar": {"neighbours_A": {"Ta": [2.64, 2.64, 2.64, 2.71, 2.91]}, "next_atom_beyond_those_A": 3.29, "Voronoi_volume_A3": 19.3, "from_the_nearest_Ta_site_A": 0.67, "Bader_charge_e": -0.33}, "emptiest_Ta_site_before_it_was_emptied": {"neighbours_A": {"Ta": [2.86, 2.86, 2.86, 2.86, 2.86, 2.86, 2.86, 2.86, 3.3, 3.3, 3.3, 3.3, 3.3, 3.3]}, "next_atom_beyond_those_A": 4.67, "Voronoi_volume_A3": 18.0}, "nearest_atom_to_that_site_now_A": 2.43, "Ar_to_that_A": 4.73, "over_the_lowest_form_eV": {"r²SCAN": 1.69}}], "lowest_form_over_the_lowest_state_of_Ar_here_eV": {"r²SCAN": 1.36, "PBEsol": 1.48, "RPBE": 1.17}, "main_hops": [{"hop": 1, "between_forms": ["B", "one that isn't listed"], "atoms_that_move_A": [["Ar", 0.95]], "Ar_at_the_top": {"neighbours_A": {"Ta": [2.6, 2.75, 2.92, 2.99, 2.99, 3.0, 3.0, 3.07, 3.28, 3.28]}, "next_atom_beyond_those_A": 3.42, "Voronoi_volume_A3": 19.4, "Bader_charge_e": -0.31}, "top_over_the_lowest_form_eV": {"r²SCAN": 1.79}}, {"hop": 2, "between_forms": ["A", "B"], "atoms_that_move_A": [["Ta", 2.38], ["Ar", 1.16]], "Ar_at_the_top": {"neighbours_A": {"Ta": [2.64, 2.65, 2.66, 2.78]}, "next_atom_beyond_those_A": 3.18, "Voronoi_volume_A3": 20.3, "Bader_charge_e": -0.31}, "top_over_its_two_ends_eV": {"r²SCAN": [1.81, 0.12]}, "top_over_the_lowest_form_eV": {"r²SCAN": 1.81}}], "lowest_route_in_any_direction": {"hops_in_a_repeat": 8, "repeat_A": 3.3, "highest_hop": 2, "migration_barrier_eV": {"r²SCAN": 1.81, "PBEsol": 1.7, "RPBE": 1.69}}}, {"defect": "Ar as an interstitial, or on a site beside an interstitial Ta atom", "searched": {"PET-MAD": {"starts": 42, "forms": 2, "paths": 92}, "r²SCAN": {"forms": 1, "paths": 1, "further_tops_looked_at": 4}}, "forms": [{"form": "A", "Ar": {"neighbours_A": {"Ta": [2.25, 2.25, 2.48, 2.48, 2.48, 2.48]}, "next_atom_beyond_those_A": 3.72, "Voronoi_volume_A3": 13.7, "from_the_nearest_Ta_site_A": 1.65, "Bader_charge_e": -0.74}, "over_the_lowest_form_eV": {"r²SCAN": 0.0}}], "lowest_form_over_the_lowest_state_of_Ar_here_eV": {"r²SCAN": 1.23, "PBEsol": 1.33, "RPBE": 1.59}, "main_hops": [{"hop": 1, "between_forms": ["A", "A"], "atoms_that_move_A": [["Ar", 1.65]], "Ar_at_the_top": {"neighbours_A": {"Ta": [2.31, 2.31, 2.31, 2.32]}, "next_atom_beyond_those_A": 3.03, "Voronoi_volume_A3": 14.8, "Bader_charge_e": -0.62}, "top_over_its_two_ends_eV": {"r²SCAN": [0.7, 0.7]}, "top_over_the_lowest_form_eV": {"r²SCAN": 0.7}}], "lowest_route_in_any_direction": {"hops_in_a_repeat": 2, "repeat_A": 3.3, "highest_hop": 1, "migration_barrier_eV": {"r²SCAN": 0.7, "PBEsol": 0.69, "RPBE": 0.53}}}], "at_the_boundary": [{"defect": "Ar on a site", "searched": {"PET-MAD": {"starts": 27, "forms": 11}, "r²SCAN": {"forms": 4}}, "forms": [{"form": "A", "Ar": {"height_A": 1.01, "neighbours_A": {"Ta": [2.51, 2.75, 2.87, 2.87, 3.09, 3.09, 3.16]}, "next_atom_beyond_those_A": 3.3, "Voronoi_volume_A3": 21.0, "from_the_nearest_Ta_site_A": 0.5}, "over_the_lowest_form_eV": {"r²SCAN": 0.0}}], "lowest_form_over_the_lowest_state_of_Ar_here_eV": {"r²SCAN": 0.15, "PBEsol": 0.0, "RPBE": 0.12}}, {"defect": "Ar in place of Ta, with one Ta vacancy", "searched": {"PET-MAD": {"starts": 190, "forms": 136, "paths": 613}, "r²SCAN": {"forms": 26, "paths": 24, "further_tops_looked_at": 12}}, "forms": [{"form": "A", "Ar": {"height_A": 1.03, "neighbours_A": {"Ta": [2.5, 2.84, 2.84, 2.85, 2.98, 3.0, 3.0, 3.28]}, "next_atom_beyond_those_A": 3.76, "Voronoi_volume_A3": 20.6, "from_the_nearest_Ta_site_A": 0.42}, "emptiest_Ta_site_before_it_was_emptied": {"height_A": 2.6, "neighbours_A": {"Ta": [2.6, 2.75, 2.76, 2.76, 2.76, 2.83, 2.83, 2.83, 3.22, 3.22, 3.22]}, "next_atom_beyond_those_A": 3.89, "Voronoi_volume_A3": 16.9}, "nearest_atom_to_that_site_now_A": 1.99, "Ar_to_that_A": 5.5, "over_the_lowest_form_eV": {"r²SCAN": 0.0}}, {"form": "B", "Ar": {"height_A": 0.0, "neighbours_A": {"Ta": [2.58, 2.58, 2.61, 2.61, 2.81]}, "next_atom_beyond_those_A": 3.32, "Voronoi_volume_A3": 19.7, "from_the_nearest_Ta_site_A": 0.93}, "emptiest_Ta_site_before_it_was_emptied": {"height_A": 0.0, "neighbours_A": {"Ta": [2.7, 2.7, 2.85, 2.85, 2.85, 2.85, 2.95, 2.95, 3.16, 3.16, 3.27, 3.27]}, "next_atom_beyond_those_A": 3.96, "Voronoi_volume_A3": 18.1}, "nearest_atom_to_that_site_now_A": 2.1, "Ar_to_that_A": 3.85, "host_atoms_well_off_their_sites": 3, "over_the_lowest_form_eV": {"r²SCAN": 1.55}}], "lowest_form_over_the_lowest_state_of_Ar_here_eV": {"r²SCAN": 0.0, "PBEsol": 0.0, "RPBE": 0.0}, "main_hops": [{"hop": 1, "between_forms": ["one that isn't listed", "B"], "atoms_that_move_A": [["Ar", 2.81]], "Ar_at_the_top": {"height_A": 0.0, "neighbours_A": {"Ta": [2.45, 2.45, 2.5]}, "next_atom_beyond_those_A": 3.28, "Voronoi_volume_A3": 21.6}, "top_over_the_lowest_form_eV": {"r²SCAN": 2.13}}, {"hop": 2, "between_forms": ["B", "B"], "atoms_that_move_A": [["Ta", 1.66], ["Ta", 1.17], ["Ar", 1.09], ["Ta", 0.83], ["Ta", 0.83]], "Ar_at_the_top": {"height_A": 0.0, "neighbours_A": {"Ta": [2.53, 2.53, 2.54, 2.81, 2.82, 2.83, 2.83, 3.09, 3.1]}, "next_atom_beyond_those_A": 3.55, "Voronoi_volume_A3": 16.8}, "top_over_its_two_ends_eV": {"r²SCAN": [0.69, 0.69]}, "top_over_the_lowest_form_eV": {"r²SCAN": 2.24}}], "lowest_route_along_[1-10]": {"highest_hop": 2, "migration_barrier_eV": {"r²SCAN": 2.24, "PBEsol": 1.81, "RPBE": 2.22}}, "lowest_route_along_[11-2]": {"highest_hop": 2, "migration_barrier_eV": {"r²SCAN": 2.24, "PBEsol": 1.81, "RPBE": 2.22}}}, {"defect": "Ar as an interstitial, or on a site beside an interstitial Ta atom", "searched": {"PET-MAD": {"starts": 160, "forms": 82, "paths": 523}, "r²SCAN": {"forms": 17, "paths": 7, "further_tops_looked_at": 10}}, "forms": [{"form": "A", "Ar": {"height_A": 1.3, "neighbours_A": {"Ta": [2.46, 2.54, 2.54, 2.55, 2.6]}, "next_atom_beyond_those_A": 3.07, "Voronoi_volume_A3": 17.8, "from_the_nearest_Ta_site_A": 1.47}, "host_atoms_well_off_their_sites": 1, "over_the_lowest_form_eV": {"r²SCAN": 0.0}}, {"form": "B", "Ar": {"height_A": 1.36, "neighbours_A": {"Ta": [2.4, 2.41, 2.43, 2.47, 2.56]}, "next_atom_beyond_those_A": 3.01, "Voronoi_volume_A3": 16.2, "from_the_nearest_Ta_site_A": 1.54}, "Ta_atom_farthest_off_a_site": {"height_A": 0.06, "neighbours_A": {"Ta": [2.73, 2.77, 2.85, 2.88, 2.88, 2.88, 2.9, 2.98, 3.06, 3.26, 3.29, 3.31]}, "next_atom_beyond_those_A": 3.88, "Voronoi_volume_A3": 18.5, "from_the_nearest_Ta_site_A": 1.66}, "Ar_to_that_A": 4.09, "host_atoms_well_off_their_sites": 6, "over_the_lowest_form_eV": {"r²SCAN": 0.06}}, {"form": "C", "Ar": {"height_A": 1.35, "neighbours_A": {"Ta": [2.4, 2.41, 2.43, 2.47, 2.55]}, "next_atom_beyond_those_A": 2.99, "Voronoi_volume_A3": 16.2, "from_the_nearest_Ta_site_A": 1.54}, "host_atoms_well_off_their_sites": 1, "over_the_lowest_form_eV": {"r²SCAN": 0.09}}, {"form": "D", "Ar": {"height_A": 0.01, "neighbours_A": {"Ta": [2.4, 2.44, 2.44, 2.45, 2.45]}, "next_atom_beyond_those_A": 3.5, "Voronoi_volume_A3": 16.5, "from_the_nearest_Ta_site_A": 1.51}, "host_atoms_well_off_their_sites": 2, "over_the_lowest_form_eV": {"r²SCAN": 0.17}}], "lowest_form_over_the_lowest_state_of_Ar_here_eV": {"r²SCAN": 1.16, "PBEsol": 0.99, "RPBE": 1.29}, "main_hops": [{"hop": 1, "between_forms": ["one that isn't listed", "C"], "atoms_that_move_A": [["Ar", 2.15], ["Ta", 1.46], ["Ta", 0.99], ["Ta", 0.98]], "Ar_at_the_top": {"height_A": 0.61, "neighbours_A": {"Ta": [2.36, 2.38, 2.41, 2.44]}, "next_atom_beyond_those_A": 2.88, "Voronoi_volume_A3": 16.0}, "top_over_the_lowest_form_eV": {"r²SCAN": 0.61}}, {"hop": 2, "between_forms": ["D", "one that isn't listed"], "atoms_that_move_A": [["Ta", 1.37], ["Ar", 1.16], ["Ta", 0.92], ["Ta", 0.87]], "Ar_at_the_top": {"height_A": 0.03, "neighbours_A": {"Ta": [2.5, 2.5, 2.51, 2.56, 2.57]}, "next_atom_beyond_those_A": 3.42, "Voronoi_volume_A3": 17.9}, "top_over_the_lowest_form_eV": {"r²SCAN": 0.68}}, {"hop": 3, "between_forms": ["B", "D"], "atoms_that_move_A": [["Ar", 2.39], ["Ta", 1.66], ["Ta", 0.89]], "Ar_at_the_top": {"height_A": 1.14, "neighbours_A": {"Ta": [2.39, 2.41, 2.49, 2.51, 2.62, 2.8]}, "next_atom_beyond_those_A": 3.16, "Voronoi_volume_A3": 15.7}, "top_over_its_two_ends_eV": {"r²SCAN": [0.64, 0.54]}, "top_over_the_lowest_form_eV": {"r²SCAN": 0.7}}, {"hop": 4, "between_forms": ["B", "one that isn't listed"], "atoms_that_move_A": [["Ar", 2.1], ["Ta", 1.4], ["Ta", 0.92], ["Ta", 0.92]], "Ar_at_the_top": {"height_A": 0.89, "neighbours_A": {"Ta": [2.36, 2.39, 2.55, 2.55, 2.91]}, "next_atom_beyond_those_A": 3.41, "Voronoi_volume_A3": 18.2}, "top_over_the_lowest_form_eV": {"r²SCAN": 0.73}}], "lowest_route_along_[1-10]": {"hops_in_a_repeat": 13, "repeat_A": {"[1-10]": 4.67, "[11-2]": 8.1}, "highest_hop": 4}, "lowest_route_along_[11-2]": {"hops_in_a_repeat": 13, "repeat_A": {"[1-10]": 4.67, "[11-2]": 8.1}, "highest_hop": 4}}], "result": {"in the perfect crystal": {"carried_in_r²SCAN_by": "Ar as an interstitial, or on a site beside an interstitial Ta atom", "activation_energy_eV": {"r²SCAN": 1.94, "PBEsol": 2.02, "RPBE": 2.13}}, "along [1-10]": {"carried_in_r²SCAN_by": "Ar as an interstitial, or on a site beside an interstitial Ta atom", "activation_energy_eV": {"r²SCAN": 1.89, "PBEsol": 1.64, "RPBE": 2.02}}, "along [11-2]": {"carried_in_r²SCAN_by": "Ar as an interstitial, or on a site beside an interstitial Ta atom", "activation_energy_eV": {"r²SCAN": 1.89, "PBEsol": 1.64, "RPBE": 2.02}}, "segregation_energy_eV_negative_if_bound": {"r²SCAN": -1.63, "PBEsol": -1.47, "RPBE": -1.59}, "with_the_segregation_energy_counted": {"about": "That difference plus the segregation energy is the change in the activation energy of the flux of Ar, while it's dilute and in equilibrium with the perfect crystal. A strongly bound one soon fills its sites, and then gains less."}, "log10_rates": {"about": "The common logarithm of (kT/h) exp(−E/kT), per second, with that activation energy as E. The prefactor is assumed, and entropies and correlation are left out, so it may be off by a few powers of ten.", "at_100_C": {"perfect crystal": {"r²SCAN": -13.3, "PBEsol": -14.4, "RPBE": -15.9, "spread": 2.6}}, "at_400_C": {"perfect crystal": {"r²SCAN": -1.4, "PBEsol": -2.0, "RPBE": -2.8, "spread": 1.4}}}}, "structures": {"of": "Ar as an interstitial, or on a site beside an interstitial Ta atom, at the boundary, relaxed in r²SCAN", "cell_A": [[9.3474, 0.0, 0.0], [4.6737, 8.0951, 0.0], [0.0, 0.0, 28.5503]], "boundary_at_z_A": 14.28, "symbols": "Ta Ta Ta Ta Ta Ta Ta Ta Ta Ta Ta Ta Ta Ta Ta Ta Ta Ta Ta Ta Ta Ta Ta Ta Ta Ta Ta Ta Ta Ta Ta Ta Ta Ta Ta Ta Ta Ta Ta Ta Ta Ta Ta Ta Ta Ta Ta Ta Ta Ta Ta Ta Ta Ta Ta Ta Ta Ta Ta Ta Ta Ta Ta Ta Ta Ta Ta Ta Ta Ta Ta Ta Ta Ta Ta Ta Ta Ta Ta Ta Ta Ta Ta Ta Ta Ta Ta Ta Ta Ta Ta Ta Ta Ta Ta Ta Ta Ta Ta Ta Ta Ta Ta Ta Ta Ta Ta Ta Ta Ta Ta Ta Ta Ta Ta Ta Ta Ta Ar", "lowest_form_A": [[4.67, 2.7, 0.0], [2.17, 1.25, 0.0], [10.82, 6.25, 0.0], [4.67, 5.59, 0.0], [7.18, 1.25, 0.0], [7.87, 6.25, 0.0], [9.35, 3.69, 0.0], [0.0, 0.0, 1.42], [2.42, 4.0, 1.48], [4.67, 0.1, 1.48], [6.92, 4.0, 1.48], [2.42, 4.0, 27.08], [6.92, 4.0, 27.08], [4.67, 0.1, 27.08], [0.0, 0.0, 27.13], [6.89, 6.81, 2.45], [11.79, 6.81, 2.43], [9.34, 2.58, 2.43], [4.66, 2.71, 2.58], [9.34, 5.4, 2.68], [4.65, 5.37, 3.3], [6.96, 1.38, 3.26], [2.35, 1.38, 3.3], [-0.02, 0.01, 4.25], [9.31, 8.07, 4.28], [11.63, 4.08, 4.28], [7.01, 4.09, 4.28], [9.33, 2.71, 5.19], [11.67, 6.76, 5.19], [6.94, 6.79, 5.22], [4.62, 2.73, 5.32], [9.31, 5.42, 6.02], [6.97, 1.37, 6.06], [2.29, 1.39, 6.17], [4.61, 5.42, 6.17], [2.28, 4.08, 7.13], [-0.07, 0.04, 7.1], [6.95, 4.08, 7.08], [4.62, 0.03, 7.08], [6.93, 6.79, 8.02], [11.61, 6.74, 8.03], [9.31, 2.76, 8.02], [4.58, 2.75, 8.21], [9.27, 5.44, 8.89], [6.99, 1.36, 8.74], [2.2, 1.4, 9.04], [4.56, 5.48, 9.05], [2.26, 4.09, 10.03], [6.87, 4.11, 9.9], [4.55, 0.09, 9.9], [-0.14, 0.08, 9.96], [11.54, 6.81, 10.96], [9.22, 2.79, 10.96], [6.98, 6.76, 10.73], [4.44, 2.83, 11.64], [9.23, 5.46, 11.61], [2.06, 1.4, 11.83], [4.49, 5.62, 11.84], [6.71, 1.52, 11.3], [11.53, 4.14, 12.89], [7.09, 4.04, 12.79], [9.39, 8.02, 12.79], [9.37, 5.38, 14.23], [11.89, 6.64, 14.6], [3.24, 1.83, 14.32], [9.54, 2.57, 14.6], [7.13, 6.67, 15.01], [6.15, 1.84, 14.17], [4.7, 4.37, 14.32], [0.09, -0.06, 15.73], [11.71, 4.03, 15.86], [9.48, 7.99, 15.81], [7.16, 3.98, 15.82], [7.23, 1.22, 16.69], [2.32, 1.23, 16.82], [4.76, 5.46, 16.82], [9.43, 5.35, 16.88], [4.77, 2.64, 17.04], [9.41, 2.68, 17.66], [7.14, 6.67, 17.75], [11.73, 6.69, 17.66], [0.06, -0.04, 18.62], [4.76, 0.0, 18.63], [7.05, 3.96, 18.64], [2.44, 3.98, 18.64], [4.73, 5.38, 19.6], [2.37, 1.3, 19.6], [7.1, 1.3, 19.56], [9.42, 5.35, 19.65], [4.74, 2.66, 20.39], [7.07, 6.71, 20.54], [11.74, 6.72, 20.52], [9.39, 2.66, 20.51], [2.38, 4.02, 21.45], [0.04, -0.03, 21.45], [7.06, 4.01, 21.45], [4.73, -0.03, 21.45], [7.05, 1.32, 22.4], [2.38, 1.32, 22.41], [4.72, 5.37, 22.41], [9.39, 5.37, 22.53], [4.71, 2.68, 23.25], [7.03, 6.73, 23.36], [11.74, 6.74, 23.34], [9.38, 2.66, 23.35], [11.67, 4.05, 24.27], [7.07, 4.05, 24.28], [9.38, 8.04, 24.28], [0.03, -0.02, 24.3], [2.38, 1.36, 25.26], [4.69, 5.35, 25.26], [7.0, 1.35, 25.27], [9.36, 5.39, 25.87], [4.69, 2.69, 25.97], [11.8, 6.8, 26.11], [9.36, 2.57, 26.11], [6.91, 6.8, 26.11], [-0.98, 0.56, 12.96], [1.27, -0.73, 12.97]], "top_of_the_easiest_route_A": [[4.67, 2.7, 0.0], [2.17, 1.25, 0.0], [10.82, 6.25, 0.0], [4.67, 5.59, 0.0], [7.18, 1.25, 0.0], [7.87, 6.25, 0.0], [9.35, 3.69, 0.0], [0.0, 0.0, 1.42], [2.42, 4.0, 1.48], [4.67, 0.1, 1.48], [6.92, 4.0, 1.48], [2.42, 4.0, 27.08], [6.92, 4.0, 27.08], [4.67, 0.1, 27.08], [0.0, 0.0, 27.13], [6.89, 6.8, 2.43], [11.79, 6.8, 2.43], [9.33, 2.56, 2.43], [4.66, 2.69, 2.58], [9.34, 5.39, 2.7], [4.66, 5.35, 3.28], [6.96, 1.36, 3.28], [2.34, 1.35, 3.28], [-0.03, -0.01, 4.27], [9.32, 8.04, 4.26], [11.62, 4.05, 4.26], [7.02, 4.05, 4.27], [9.31, 2.66, 5.21], [11.66, 6.73, 5.2], [6.96, 6.73, 5.21], [4.64, 2.68, 5.28], [9.3, 5.37, 6.02], [6.98, 1.32, 6.14], [2.27, 1.31, 6.14], [4.63, 5.38, 6.14], [2.27, 4.03, 7.07], [-0.05, -0.03, 7.14], [6.98, 4.03, 7.09], [4.62, -0.04, 7.07], [6.96, 6.7, 8.06], [11.62, 6.71, 8.03], [9.29, 2.68, 8.06], [4.62, 2.67, 8.06], [9.28, 5.36, 8.93], [6.95, 1.32, 8.95], [2.25, 1.3, 8.94], [4.61, 5.36, 8.95], [2.26, 3.99, 9.92], [6.94, 4.01, 9.96], [4.59, -0.04, 9.92], [-0.05, -0.03, 9.99], [11.61, 6.7, 10.87], [9.26, 2.68, 11.0], [6.95, 6.68, 10.99], [4.63, 2.68, 10.82], [9.33, 5.39, 11.7], [2.06, 1.19, 11.65], [4.58, 5.37, 11.68], [6.94, 1.27, 11.68], [11.59, 4.16, 12.79], [6.95, 4.01, 12.83], [9.4, 7.96, 12.8], [-0.06, -0.04, 12.87], [9.26, 5.33, 14.25], [11.65, 6.72, 13.88], [2.33, -1.08, 14.44], [9.6, 2.53, 14.48], [4.76, 5.39, 14.26], [7.06, 1.42, 14.25], [4.84, 2.78, 15.15], [0.01, -0.01, 15.74], [11.73, 4.15, 15.8], [9.47, 8.06, 15.8], [7.14, 4.11, 15.75], [7.09, 1.42, 16.87], [2.4, 1.38, 16.62], [4.79, 5.41, 16.87], [9.43, 5.43, 16.84], [4.74, 2.72, 17.78], [9.48, 2.7, 17.58], [7.09, 6.84, 17.57], [11.74, 6.76, 17.61], [0.08, 0.03, 18.56], [4.72, 0.01, 18.64], [7.11, 4.09, 18.67], [2.38, 4.07, 18.64], [4.72, 5.45, 19.61], [2.37, 1.36, 19.55], [7.09, 1.35, 19.61], [9.41, 5.42, 19.61], [4.73, 2.72, 20.5], [7.08, 6.77, 20.49], [11.72, 6.76, 20.5], [9.41, 2.73, 20.48], [2.37, 4.07, 21.47], [0.05, 0.02, 21.4], [7.08, 4.08, 21.47], [4.71, 0.01, 21.47], [7.06, 1.36, 22.41], [2.36, 1.36, 22.41], [4.72, 5.42, 22.41], [9.39, 5.41, 22.53], [4.71, 2.71, 23.28], [7.03, 6.77, 23.35], [11.73, 6.76, 23.34], [9.38, 2.69, 23.35], [11.67, 4.08, 24.29], [7.08, 4.08, 24.28], [9.37, 8.06, 24.29], [0.02, 0.01, 24.28], [2.38, 1.37, 25.27], [4.69, 5.37, 25.26], [7.0, 1.37, 25.26], [9.36, 5.4, 25.86], [4.69, 2.7, 25.98], [11.8, 6.81, 26.11], [9.36, 2.57, 26.12], [6.91, 6.81, 26.12], [3.45, 1.99, 13.38]]}, "run_times": ["search for forms and paths on the learned potential PET-MAD, 35 runs (117 to 129 atoms): 1 to 1,796 s each on 8 vCPUs (AMD EPYC 9755, AMD EPYC 9845).", "search for forms and paths on the learned potential PET-MAD, 2 runs (117 to 119 atoms): 1,911 to 3,971 s each on 16 vCPUs (AMD EPYC 9755, Intel Xeon 6975P-C).", "force constants on the learned potential PET-MAD, from which DFT's optimiser starts, 29 runs (117 to 119 atoms): 28 to 218 s each on 8 vCPUs (AMD EPYC 9755).", "r²SCAN relaxations of forms, paths and saddles in the DFT code, 34 runs (117 to 119 atoms): 15 to 169 s each on one H100.", "r²SCAN single point, with a search for lower electronic states, in the DFT code, 20 runs (117 to 129 atoms): 42 to 110 s each on one H100.", "PBEsol stresses of the perfect crystal, for its lattice, in the DFT code (1 atoms): 38 s on 16 vCPUs (Intel Xeon).", "PBEsol single point, with a search for lower electronic states, in the DFT code, 14 runs (117 to 129 atoms): 16 to 36 s each on one H100.", "RPBE stresses of the perfect crystal, for its lattice, in the DFT code (1 atoms): 9 s on 16 vCPUs (Intel Xeon).", "RPBE single point, with a search for lower electronic states, in the DFT code, 14 runs (117 to 129 atoms): 16 to 41 s each on one H100.", "r²SCAN single point, with a search for lower electronic states, in the DFT code, 2 runs (118 to 128 atoms): 503 to 1,124 s each on 16 vCPUs (AMD EPYC 9R45, Intel Xeon).", "r²SCAN relaxations of forms, paths and saddles in the DFT code, 11 runs (127 to 129 atoms): 596 to 3,875 s each on 8 vCPUs (AMD EPYC 9755)."]}